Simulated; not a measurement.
{"formula": "BiRuSe", "space_group": "P2_1/c", "property": "spin–orbit splittings at the band edges", "method": {"name": "r²SCAN with spin–orbit coupling", "program": "dft", "known_error": "In our tests on 11 semiconductors with no atom heavier than tellurium, r²SCAN's split-off energies were typically 5% under the measured ones (in Carrier and Wei, arXiv:cond-mat/0403409), while its gaps are usually too narrow, and its spin splittings have had only one test against measurement (Sakano et al., arXiv:1205.3005)."}, "notes": ["The bands, and so the gap, were made self-consistent with spin–orbit coupling, with no atom moved.", "The crystal has an inversion, which with time reversal keeps every level twofold, so no band's spins are split.", "Coordinates of k are in the reciprocal axes of the conventional cell.", "The remaining notes are on the crystal's structure and ground state.", "Without spin–orbit coupling, the gap in r²SCAN of a compound of Pb, Bi or Po can be far wider than the real one, as it is in PbTe and Bi₂Te₃."], "structure": {"cell": {"a": 6.55, "b": 6.444, "c": 6.568, "beta": 113.34}, "sites": [["Bi", "4e", 0.145, 0.1375, 0.3749], ["Ru", "4e", 0.2966, 0.5123, 0.3024], ["Se", "4e", 0.3524, 0.6356, 0.6761]], "relaxed_in": "r²SCAN", "starting_structure": "a calculated one, made by putting other elements into a structure from the Materials Project or the Crystallography Open Database and relaxing it with the learned potential PET-OMat"}, "values": {"r²SCAN_gap_without_the_coupling_eV": 0.5, "r²SCAN_gap_with_the_coupling_eV": 0.45, "valence_top_at": "near k = (0.5, 0, −0.25)", "conduction_bottom_at": "near k = (0.56, 0.49, −0.43)", "valence_spin_splitting_meV": 0, "valence_spin_splitting_coefficient_α_eV_Å": 0, "conduction_spin_splitting_meV": 0, "conduction_spin_splitting_coefficient_α_eV_Å": 0}, "ground_state": {"method": "r²SCAN", "program": "dft", "energy_above_hull_meV_per_atom": 0, "magnetic_order": "none"}, "notes_on_the_results": {"notes": ["Without the coupling, neither edge is a threefold level that lies clear of the other bands, so no split-off energy is given."]}, "run_times": {"this_property": ["r²SCAN+SOC single point with band energies (12 atoms, 64 k-points, with a search for the band edges over many further k-points): 36 s on 16 vCPUs (AMD EPYC)."]}}